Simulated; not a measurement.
{"formula": "LaY4Al", "space_group": "P4/mmm", "property": "relaxed structure and formation energy", "method": {"name": "r²SCAN", "program": "dft", "known_error": "On alloys and other crystals with few anions or none in our tests, it missed measured formation enthalpies by 0.05 eV per atom and volumes by 1.5% on average. Its competing phases and elements may have used any of our builds. Put on one zero, their energies agreed within 0.13 meV per atom in nine of ten, but about one magnetic run in fifty ended in another state."}, "notes": ["A learned potential took the relaxation's first steps, and DFT finished it. No distortion of lower symmetry was looked for, except any that an order of spins or orbitals brings, so the crystal may be unstable against one.", "The hull is built from a list of measured and predicted phases of these elements, in the same method. Most of those were relaxed by a learned potential and then loosely by DFT, which in a few left the potential's cell as it was.", "In our tests the cohesive energies of 22 transition metals missed by 0.4 eV per atom on average, and a compound carries its elements' errors in proportion.", "The states at the Fermi level are averaged over about 0.1 eV.", "A label such as Y1 counts that element's sites, in the structure's order.", "The formation energy is relative to double hcp La, hcp Y (ferromagnetic in r²SCAN, unlike the real metal; the moments lower that metal by about 40 meV per Y atom) and fcc Al.", "Our list of phases has no other structure of this formula, so none was compared.", "r²SCAN can give a metal moments that are too large, or that the real one lacks, and can choose the wrong order."], "structure": {"cell": {"a": 3.635, "c": 14.117}, "sites": [["La", "1a", 0, 0, 0], ["Y", "2g", 0, 0, 0.3709], ["Y", "2h", 0.5, 0.5, 0.1894], ["Al", "1d", 0.5, 0.5, 0.5]], "relaxed_in": "r²SCAN", "before_relaxation": {"source": "a calculated one from the Alexandria database", "space_group": "P4/mmm", "cell": {"a": 3.608, "c": 14.026}, "sites": [["La", "1a", 0, 0, 0], ["Y", "2g", 0, 0, 0.3689], ["Y", "2h", 0.5, 0.5, 0.185], ["Al", "1d", 0.5, 0.5, 0.5]]}}, "values": {"formation_energy_eV_per_atom": -0.135, "energy_above_hull_meV_per_atom": 34, "cohesive_energy_eV_per_atom": 4.14, "band_gap_eV": 0.0, "states_at_fermi_level_per_eV_per_atom": 0.69, "unenhanced_sommerfeld_coefficient_mJ_per_K2_per_mol_of_atoms": 1.62, "density_g_per_cm3": 4.64, "volume_Å3_per_atom": 31.09, "magnetic_order": "antiferromagnetic", "kind_of_order_is_decided_in_this_method": true, "net_moment_μB_per_formula_unit": 0.0, "dimensions_of_bonding": 3, "is_polar": false, "nearest_neighbours_Å": {"Y–Al": 3.15, "Y–Y": 3.63, "La–La": 3.64}, "neighbours": {"La": "4 La at 3.64 Å and 8 Y at 3.71 Å [cuboctahedron]", "Y1": "4 Al at 3.15 Å and 9 Y (4 at 3.63 and 5 at 3.64 Å)", "Y2": "8 Y (4 at 3.63 and 4 at 3.64 Å) and 4 La at 3.71 Å [cuboctahedron]", "Al": "8 Y at 3.15 Å [cube]"}, "shortest_distances_of_other_pairs_Å": {"Al–Al": 3.64}, "lowest_mixture_of_other_formulas": [{"formula": "Y", "share_of_atoms": 0.444}, {"formula": "Y2Al", "space_group": "Pnma", "share_of_atoms": 0.333, "formation_energy_eV_per_atom": -0.336, "structure_is_from": "the Materials Project"}, {"formula": "La3Al", "space_group": "P6_3/mmc", "share_of_atoms": 0.222, "formation_energy_eV_per_atom": -0.259, "structure_is_from": "the Materials Project"}], "energy_above_that_mixture_meV_per_atom": 34}, "notes_on_the_results": {"notes": ["The relaxed crystal is itself among the listed phases, one from Alexandria."]}, "run_times": {"relaxation_and_ground_state": ["The learned potential PET-MAD, first guess at the structure, which DFT may not use (6 atoms): 18 s on 4 vCPUs (AMD EPYC).", "r²SCAN single point, 16 runs: from 8 s (6 atoms, 256 k-points, light settings) to 80 s (6 atoms, 512 k-points, spin-polarised) on 4 vCPUs (AMD EPYC), summing to 6.9 min.", "r²SCAN single point, 7 runs (12 atoms, 128 k-points, spin-polarised, light settings): 7 to 24 s each on 16 vCPUs (AMD EPYC), summing to 1.8 min.", "r²SCAN relaxation, 5 runs (spin-polarised): from 15 s (6 atoms, 196 k-points, 4 steps) to 45 s (12 atoms, 256 k-points, 3 steps) on 16 vCPUs (AMD EPYC), summing to 2.4 min.", "r²SCAN single point with band energies (12 atoms, 256 k-points, bands at 184 k-points, spin-polarised): 70 s on 16 vCPUs (AMD EPYC).", "Together these used 1.9 vCPU-hours."]}}